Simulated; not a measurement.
{"formula": "GaS", "space_group": "P6_3/mmc", "property": "an error bar on a formation energy", "method": {"name": "BEEF-vdW's ensemble, starting from the crystal as relaxed in r²SCAN+rVV10", "program": "VASP 6.6.1", "settings": {"compare": "elements"}, "run_in": "BEEF-vdW", "as_run": ["Energies in BEEF-vdW, by VASP. Each spread is one standard deviation over its ensemble of functionals, with the structures and densities held.", "The crystal was relaxed again in BEEF-vdW, and its volume grew by 10.5%."], "by_quantity": ["formation energy: BEEF-vdW, with its ensemble's spread"], "in_general": "The crystal, its elements and competing phases are relaxed in BEEF-vdW, a trained functional with an ensemble of variants (Wellendorff et al., 2012). Of our 124 nonmagnetic compounds, 65% had a measured enthalpy within one spread. BEEF-vdW's formation enthalpies were 0.18 eV per atom too shallow for insulators, 0.12 for carbides, nitrides and borides, and about right for intermetallics. The spread misses errors that all variants share, as in NiO. VASP gives the energies, their parts, forces and stresses, and ASE makes the ensemble's members from the parts. Our own scripts step the structures to their minima, take differences between phases, and work out the members' spread and shares."}, "notes": ["Energies in BEEF-vdW, by VASP. Each spread is one standard deviation over its ensemble of functionals, with the structures and densities held.", "It wasn't set against any competing phase."], "caution": "Some of these results are doubtful; see the notes after them.", "structure": {"cell": {"a": 3.579, "c": 15.565}, "sites": [["Ga", "4f", "1/3", "2/3", 0.1717], ["S", "4f", "1/3", "2/3", 0.6029]], "relaxed_in": "r²SCAN+rVV10", "starting_structure": "a measured one from the Crystallography Open Database"}, "values": {"formation_energy_in_BEEF-vdW_in_eV_per_atom": "-0.673 (relaxed again to a volume 10% larger than its ground state's)", "spread_of_the_formation_energy_over_BEEF-vdW's_ensemble_in_eV_per_atom": "0.049 (relaxed again to a volume 10% larger than its ground state's)"}, "notes_on_the_results": {"notes": ["The crystal was relaxed again in BEEF-vdW, and its volume grew by 10.5%.", "Formation energy: −0.673 eV per atom, with a spread of 0.049, from α-Ga (space group Cmce) and orthorhombic S₈ (space group Fddd).", "In BEEF-vdW the crystal relaxed again to a volume 10% larger than its ground state's. So a difference from a value for the ground state's structure may be partly the structure's."], "on_the_method": {"uncertainty_of_the_calculation": {"formation energy": "0.05 eV per atom"}}}, "run_times": {"this_calculation": ["VASP, BEEF-vdW single point (8 atoms, 50 k-points, light settings): 16 s on 16 vCPUs (AMD EPYC).", "The learned potential PET-OMat, finite-difference Hessian to precondition DFT's relaxation, 2 runs (8 atoms): 10 to 11 s each on 4 vCPUs (AMD EPYC).", "VASP, BEEF-vdW relaxation, 2 runs (8 atoms): 1.9 min (50 k-points, 6 steps) and 2.4 min (128 k-points, 3 steps) on 16 vCPUs (AMD EPYC).", "VASP, BEEF-vdW single point with its error ensemble, 2 runs: 34 s (8 atoms, 128 k-points) and 2.6 min (4 atoms, 1,440 k-points) on 16 vCPUs.", "VASP, BEEF-vdW single point with its error ensemble (32 atoms, 32 k-points): 2.8 min on 32 vCPUs (AMD EPYC).", "Together these used 3.6 vCPU-hours."]}}